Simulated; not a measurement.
{"formula": "Hf2Ta4Al3C3", "space_group": "C2/c", "property": "orbital make-up of the electronic states", "method": {"name": "r²SCAN, with Löwdin's projections of the states", "program": "our DFT code", "known_error": "In our tests on 61 crystals, our DFT code and VASP agreed within 0.05 eV on a centre and 1 point on a share nine times in ten, but another choice of orbitals often changes a share by 10 to 60% of itself, and typically moves a centre by 0.1 eV, or by 0.3 for an early metal's d and 0.7 for a metal's p."}, "notes": ["Our DFT code projects the states on free atoms' orbitals, made orthogonal by Löwdin's method, and our own script averages over energy, so counts and shares are approximate.", "A shell's centre is the mean energy of the middle 80% of its filled states, over all its element's atoms, and its marks are the means around their 10% and 90% points. Its count includes its share of the bonds, so a formally empty shell has one too.", "Energies are from the Fermi level, and states are counted down to −17 eV. A shell may have gaps between its marks, so its centre is a mean and needn't be a level. Weight in a distant band can pull a mark far out, and the centre too.", "Densities of states are of both spins, and are converged to about 5%, except beside narrow peaks and in dips. Those at the Fermi level are averaged over about 0.1 eV, so beside a steep edge they take in its tail.", "The rest of the states lies in shells that aren't named, such as most elements' outer s, or in no orbital, as between the atoms. Most metals' empty p shells aren't projected on, so their neighbours' counts and shares take in part of that weight.", "These states are calculated without spin–orbit coupling, which would split Hf 5d and Ta 5d."], "structure": {"cell": {"a": 9.406, "b": 5.427, "c": 14.36, "beta": 102.7}, "sites": [["Hf", "8f", 0.0485, 0.082, 0.9013], ["Ta", "8f", 0.1119, 0.4126, 0.0854], ["Ta", "8f", 0.2234, 0.4184, 0.4147], ["Al", "4e", 0, 0.533, 0.25], ["Al", "8f", 0.1919, 0.1076, 0.251], ["C", "4c", 0.25, 0.25, 0], ["C", "8f", 0.0837, 0.251, 0.5]], "relaxed_in": "r²SCAN", "starting_structure": "a calculated one from the Open Quantum Materials Database"}, "values": {"filled_shells": {"Hf 5d": {"electrons_per_atom": 3.0, "centre_eV": -3.07, "lower_mark_eV": null, "upper_mark_eV": -0.7}, "Ta 5d": {"electrons_per_atom": 3.9, "centre_eV": -3.35, "lower_mark_eV": null, "upper_mark_eV": -0.8}, "Al 3p": {"electrons_per_atom": 2.3, "centre_eV": -3.18, "lower_mark_eV": -7.0, "upper_mark_eV": -1.2}, "C 2p": {"electrons_per_atom": 3.2, "centre_eV": -4.7, "lower_mark_eV": -6.5, "upper_mark_eV": -2.9}}, "states_at_the_fermi_level_per_eV_per_atom": 0.3, "mean_states_per_eV_per_atom_in_ranges_from_the_fermi_level": {"−1.5 to 0 eV": 0.36, "−0.3 to 0 eV": 0.28, "0 to 0.3 eV": 0.28, "0 to 1.5 eV": 0.39}, "shares_at_the_fermi_level_percent": {"Ta 5d": 56, "Hf 5d": 22, "Al 3p": 10, "C 2p": 5, "the rest": 6}, "states_at_the_fermi_level_per_eV_per_atom_of_its_element": {"Hf 5d": 0.39, "Ta 5d": 0.51, "Al 3p": 0.12, "C 2p": 0.066}}, "ground_state": {"method": "r²SCAN", "program": "our DFT code", "energy_above_hull_meV_per_atom": 5, "magnetic_order": "none"}, "notes_on_the_results": {"notes": ["Part of Hf 5d lies far down, among the s bands, which pull its lower mark down to −8.3 eV, so that isn't given as a value.", "Part of Ta 5d lies far down, among the s bands, which pull its lower mark down to −8.0 eV, so that isn't given as a value.", "Within 1.5 eV of the Fermi level the density of states, per eV and atom and averaged over about 0.1 eV, is highest (0.49) at +1.45 eV. Within 1.5 eV of the Fermi level it is lowest (0.27) at +0.25 eV."]}, "run_times": {"this_property": ["Our DFT code, r²SCAN single point with density of states (24 atoms, 8×8×8 k-mesh, 14×14×14 k-mesh for the density of states): 7.9 min on 16 vCPUs (Intel Xeon)."]}}